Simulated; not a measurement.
{"formula": "Cr4RhIr3", "space_group": "Pmma", "property": "relaxed structure and formation energy", "method": {"name": "r²SCAN", "program": "dft", "known_error": "On magnetic metals in our tests, it missed measured formation enthalpies by 0.08 eV per atom and volumes by 2% on average. Its competing phases and elements may have used any of our builds. Put on one zero, their energies agreed within 0.13 meV per atom in nine of ten, but about one magnetic run in fifty ended in another state."}, "notes": ["A learned potential took the relaxation's first steps, and DFT finished it. No distortion of lower symmetry was looked for, except any that an order of spins or orbitals brings, so the crystal may be unstable against one.", "In our tests the cohesive energies of 22 transition metals missed by 0.4 eV per atom on average, and a compound carries its elements' errors in proportion.", "The states at the Fermi level are averaged over about 0.1 eV.", "A label such as Cr1 counts that element's sites, in the structure's order.", "The formation energy is relative to antiferromagnetic bcc Cr, fcc Rh and fcc Ir.", "Our list of phases has no other structure of this formula, so none was compared.", "r²SCAN puts the magnetic metals Cr, Fe and Co too low in energy beside many of their compounds, so one that has been made can seem unstable, most of all where that element is among its competing phases. In our tests, the formation energies of CoSb, Co₂P, Zr₂Co, HfCo₂, FeGe, FeSi and Cr₃Si lay about 0.1 to 0.2 eV per atom above measured ones, but those of Pt's alloys with Cr or Fe (CrPt₃, FePt, FePt₃ and Fe₃Pt) lay about as far below.", "r²SCAN can give a metal moments that are too large, or that the real one lacks, and can choose the wrong order.", "r²SCAN's large moments on Cr made several metals' volumes over 5% too large in our tests."], "structure": {"cell": {"a": 8.653, "b": 5.469, "c": 4.599}, "sites": [["Cr", "4g", 0, 0.2505, 0], ["Cr", "4k", 0.25, 0.2504, 0.351], ["Rh", "2c", 0, 0, 0.5], ["Ir", "2d", 0, 0.5, 0.5], ["Ir", "2e", 0.25, 0, 0.8591], ["Ir", "2f", 0.25, 0.5, 0.8547]], "relaxed_in": "r²SCAN", "before_relaxation": {"source": "a calculated one from the Alexandria database", "space_group": "Pmma", "cell": {"a": 8.538, "b": 5.372, "c": 4.583}, "sites": [["Cr", "4g", 0, 0.2539, 0], ["Cr", "4k", 0.25, 0.2534, 0.3334], ["Rh", "2c", 0, 0, 0.5], ["Ir", "2d", 0, 0.5, 0.5], ["Ir", "2e", 0.25, 0, 0.8553], ["Ir", "2f", 0.25, 0.5, 0.8504]]}}, "values": {"formation_energy_eV_per_atom": -0.207, "energy_above_hull_meV_per_atom": 22, "cohesive_energy_eV_per_atom": 5.3, "band_gap_eV": 0.0, "states_at_fermi_level_per_eV_per_atom": 0.76, "unenhanced_sommerfeld_coefficient_mJ_per_K2_per_mol_of_atoms": 1.79, "density_g_per_cm3": 13.54, "volume_Å3_per_atom": 13.6, "magnetic_order": "antiferromagnetic", "kind_of_order_is_decided_in_this_method": true, "net_moment_μB_per_formula_unit": 0.0, "formation_energy_with_spin_orbit_eV_per_atom": -0.208, "band_gap_with_spin_orbit_eV": 0.0, "states_at_fermi_level_with_spin_orbit_per_eV_per_atom": 0.81, "dimensions_of_bonding": 3, "is_polar": false, "nearest_neighbours_Å": {"Cr–Ir": 2.64, "Cr–Rh": 2.65}, "neighbours": {"Cr1": "6 Ir (4 at 2.64 and 2 at 2.67 Å), 2 Rh at 2.68 Å and 4 Cr (2 at 2.70, 1 at 2.73 and 1 at 2.74 Å) [cuboctahedron]", "Cr2": "6 Ir at 2.64 to 2.71 Å, 2 Rh at 2.65 Å and 4 Cr (2 at 2.70, 1 at 2.73 and 1 at 2.74 Å) [anticuboctahedron]", "Rh": "8 Cr (4 at 2.65 and 4 at 2.68 Å) and 4 Ir (2 at 2.72 and 2 at 2.73 Å) [cuboctahedron]", "Ir1": "8 Cr (4 at 2.65 and 4 at 2.67 Å), 2 Ir at 2.71 Å and 2 Rh at 2.73 Å [cuboctahedron]", "Ir2": "8 Cr (6 at 2.64 and 2 at 2.71 Å), 2 Rh at 2.72 Å and 2 Ir at 2.73 Å [anticuboctahedron]", "Ir3": "8 Cr (4 at 2.64, 2 at 2.66 and 2 at 2.69 Å) and 4 Ir (2 at 2.71 and 2 at 2.73 Å) [anticuboctahedron]"}, "lowest_mixture_of_other_formulas": [{"formula": "CrIr", "space_group": "Cmmm", "share_of_atoms": 0.75, "formation_energy_eV_per_atom": -0.253, "structure_is_by_analogy": true}, {"formula": "CrRh", "space_group": "Pmma", "share_of_atoms": 0.25, "formation_energy_eV_per_atom": -0.159, "structure_is_by_analogy": true}], "energy_above_that_mixture_meV_per_atom": 22}, "notes_on_the_results": {"notes": ["The values with spin–orbit coupling rest on a further run, with no atom moved and the spins started along c. All the others leave it out. The coupling's change in the states at the Fermi level is only rough, above all near a band's edge, since its tetrahedra aren't corrected for the bands' curvature.", "The hull is built from a list of measured and predicted phases of these elements, in the same method. Most of those were relaxed by a learned potential and then loosely by DFT, which in a few left the potential's cell as it was. Where a further search of such a phase's structure and magnetic order ended lower and lowers the hull, that result counts."]}, "run_times": {"relaxation_and_ground_state": ["The learned potential PET-OMat, first guess at the structure, which DFT may not use (16 atoms): 11 s on 4 vCPUs (AMD EPYC).", "r²SCAN single point, 2 runs (16 atoms): 13 s (144 k-points, light settings) and 16 s (48 k-points, spin-polarised) on 4 vCPUs (AMD EPYC).", "r²SCAN single point, 60 runs (spin-polarised): from 7 s (16 atoms, 144 k-points, light settings) to 97 s (32 atoms, 224 k-points) on 16 vCPUs, summing to 25 min.", "r²SCAN relaxation, with its SCF unconverged (16 atoms, 180 k-points, spin-polarised): 2.3 min on 16 vCPUs (AMD EPYC).", "r²SCAN relaxation (16 atoms, 180 k-points, spin-polarised, 9 steps): 12 min on 16 vCPUs (AMD EPYC).", "r²SCAN relaxation, 3 runs (32 atoms, 90 k-points, spin-polarised, 6 steps): 44 to 72 s each on 16 vCPUs (AMD EPYC), summing to 3.1 min.", "r²SCAN single point with band energies (32 atoms, 224 k-points, bands at 120 k-points, spin-polarised): 1.8 min on 16 vCPUs (AMD EPYC).", "r²SCAN single point with density of states (32 atoms, 54 k-points, 432-point k-mesh for the density of states, spin-polarised): 65 s on 16 vCPUs (AMD EPYC).", "r²SCAN+SOC single point with density of states (32 atoms, 54 k-points, 432-point k-mesh for the density of states): 5.5 min on 16 vCPUs (AMD EPYC).", "Together these used 13 vCPU-hours."]}}